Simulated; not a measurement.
{"formula": "ZnS2", "space_group": "Pa-3", "property": "relaxed structure and ground state", "method": {"name": "LAK", "program": "VASP 6.6.1", "in_general": "The crystal is relaxed with density functional theory in VASP, a plane-wave PAW code, using LAK, a meta-GGA functional, with spin. DFT starts from a learned potential's guess (PET-MAD or PET-OMat) where that lies near the starting structure, and from the starting structure too where the guess goes far. A few collinear magnetic orders are tried wherever a moment survives, and the relaxation keeps the starting symmetry unless such an order lowers it. All this is at 0 K, for perfectly ordered crystals, without zero-point energy, spin–orbit coupling, a Hubbard U or long-range dispersion forces. VASP gives the energies, forces and stresses, and our own optimiser moves the atoms and the cell, with the stress corrected for the finite cutoff."}, "values": {"volume_Å3_per_atom": 18.28, "density_g_per_cm3": 3.92, "formation_energy_eV_per_atom": -0.536, "band_gap_eV": 2.2, "least_direct_gap_eV": 2.52, "magnetic_order": "none"}, "structure": {"cell": {"a": 6.031}, "sites": [["Zn", "4a", 0, 0, 0], ["S", "8c", 0.4012, 0.4012, 0.4012]], "relaxed_in": "LAK", "starting_structure": "a calculated one from the Materials Project", "before_relaxation": {"space_group": "Pa-3", "cell": {"a": 5.945}, "sites": [["Zn", "4a", 0, 0, 0], ["S", "8c", 0.3998, 0.3998, 0.3998]]}}, "notes_on_the_results": {"notes": ["Relaxed ZnS₂: space group Pa-3, 12 atoms in the primitive cell, 18.28 Å³ per atom, 3.92 g/cm³", "Neighbours: Zn has 6 S at 2.56 Å [ZnS₆ octahedron, angles 87 to 93°]. S has 1 S at 2.07 Å and 3 Zn at 2.56 Å.", "Formation energy: −0.536 eV per atom, from hcp Zn (space group P6_3/mmc) and orthorhombic S₈ (space group Fddd).", "Magnetism: no moments survive from a start with parallel spins.", "Band gap (LAK): 2.20 eV, indirect, from Γ to a point near k = (0.23, 0.23, 0.23). The least direct gap is 2.52 eV, at Γ. Here k is in the reciprocal axes of the conventional cell."]}, "run_times": {"this_calculation": ["VASP, LAK single point, 2 runs (12 atoms): 74 s (5×5×5 k-mesh) and 82 s (3×3×3 k-mesh, spin-polarised, light settings) on 4 vCPUs (Intel Xeon).", "The learned potential PET-OMat, finite-difference Hessian to precondition DFT's relaxation (12 atoms): 11 s on 4 vCPUs (AMD EPYC).", "VASP, LAK relaxation (12 atoms, 3×3×3 k-mesh, 4 steps): 2.6 min on 4 vCPUs (Intel Xeon).", "VASP, LAK single point with band energies (12 atoms, 54 k-points, bands at 41 k-points): 4.4 min on 4 vCPUs (Intel Xeon).", "Together these used 39 vCPU-minutes."]}}